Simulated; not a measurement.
{"formula": "Na2PbO3", "space_group": "C2/m", "property": "orbital make-up of the electronic states", "method": {"name": "r²SCAN, with Löwdin's projections of the states", "program": "our DFT code", "known_error": "In our tests on 61 crystals, our DFT code and VASP agreed within 0.05 eV on a centre and 1 point on a share nine times in ten, but another choice of orbitals often changes a share by 10 to 60% of itself, and typically moves a centre by 0.1 eV, or by 0.3 for an early metal's d and 0.7 for a metal's p."}, "notes": ["Our DFT code projects the states on free atoms' orbitals, made orthogonal by Löwdin's method, and our own script averages over energy, so counts and shares are approximate.", "A shell's centre is the mean energy of the middle 80% of its filled states, over all its element's atoms, and its marks are the means around their 10% and 90% points. Its count includes its share of the bonds, so a formally empty shell has one too.", "What a shell has below the lowest energy that is counted, as in the 2s bands of N, O and F, is left out, so its count can be short.", "Energies are from the valence-band top, and states are counted down to −12 eV, or −17 for Pb 6s. A shell may have gaps between its marks, so its centre is a mean and needn't be a level. Weight in a distant band can pull a mark far out, and the centre too.", "The shares of the highest filled and the lowest empty state are means over any states that are degenerate with them. Those within 0.3 eV can differ, since a flatter band nearby can outweigh that state.", "These states are calculated without spin–orbit coupling, which would split Pb 6p.", "The remaining notes are on the crystal's structure and ground state.", "The gap in r²SCAN is typically 20 to 30% too narrow, by our tests."], "caution": "Some of these results are doubtful; see the notes after them.", "structure": {"cell": {"a": 5.734, "b": 9.918, "c": 5.816, "beta": 109.4}, "sites": [["Na", "2a", 0, 0, 0], ["Na", "2d", 0, 0.5, 0.5], ["Na", "4g", 0, 0.3409, 0], ["Pb", "4h", 0, 0.1672, 0.5], ["O", "4i", 0.2155, 0, 0.7239], ["O", "8j", 0.2441, 0.18, 0.2772]], "relaxed_in": "r²SCAN", "starting_structure": "a calculated one from the Open Quantum Materials Database"}, "values": {"filled_shells": {"Pb 6s": {"electrons_per_atom": 1.0, "centre_eV": -6.23, "lower_mark_eV": -6.8, "upper_mark_eV": -5.6}, "Pb 6p": {"electrons_per_atom": 0.9, "centre_eV": -2.61, "lower_mark_eV": -3.3, "upper_mark_eV": -1.5}, "O 2p": {"electrons_per_atom": 5.0, "centre_eV": -1.17, "lower_mark_eV": -3.6, "upper_mark_eV": -0.1}}, "shares_within_0.3_eV_of_the_valence_band_top_percent": {"O 2p": 96, "the rest": 3}, "shares_within_0.3_eV_of_the_conduction_band_bottom_percent": {"O 2p": 38, "Pb 6s": 17, "the rest": 44}, "shares_of_the_highest_filled_state_percent": {"O 2p": 96, "the rest": 4}, "shares_of_the_lowest_empty_state_percent": {"O 2p": 33, "Pb 6s": 17, "the rest": 50}}, "ground_state": {"method": "r²SCAN", "program": "our DFT code", "energy_above_hull_meV_per_atom": 0, "magnetic_order": "none"}, "notes_on_the_results": {"notes": ["The rest of the states lies in shells that aren't named, such as most elements' outer s, or in no orbital, as between the atoms. At the conduction-band bottom it is so large that the named shells are a poor description. Most metals' empty p shells aren't projected on, so their neighbours' counts and shares take in part of that weight."]}, "run_times": {"this_property": ["Our DFT code, r²SCAN single point with density of states (12 atoms, 180 k-points, 1,440-point k-mesh for the density of states): 28 s on 16 vCPUs (Intel Xeon)."]}}